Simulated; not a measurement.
{"formula": "Zn2PtO4", "space_group": "P4_322", "property": "electronic permittivity and Born charges", "method": {"name": "HSE06 perturbation theory, with the ions held, on the structure from r²SCAN", "program": "dft", "known_error": "In our tests of HSE06 on 19 crystals without moments, the electronic permittivity was typically 2% from the measured one, and at worst 35% too low."}, "notes": ["The indices and the reflectance, at normal incidence, hold well below the gap and above the vibrations, and the polarisability is by Clausius and Mossotti's relation. A single permittivity is a mean over directions, and the single index and the reflectance follow from the mean electronic permittivity. The principal indices are listed lowest first, and the birefringence is their spread.", "Tensors have x along a and y in the plane of a and b, and a Born tensor is that of the atom at its site's listed position, with a row for each direction of the field. An element's sites are numbered in the structure's order.", "The structure's stability wasn't tested in HSE06.", "The values leave out spin–orbit coupling.", "The remaining notes are on the crystal's structure and ground state.", "The gap of an oxide of Zn, Cd, In or tetravalent Sn in r²SCAN is often half the real one."], "values": {"electronic_permittivity": 4.85, "refractive_index": 2.2, "principal_refractive_indices": [2.199, 2.199, 2.209], "birefringence": 0.011, "reflectance_below_the_gap": 0.141, "electronic_polarisability_Å3_per_formula_unit": 10.5, "electronic_permittivity_tensor": [[4.84, 0, 0], [0, 4.84, 0], [0, 0, 4.88]], "born_charges_e": [{"site": "Zn1", "mean": 2.31, "tensor": [[2.96, 0, 0.63], [0, 1.66, 0], [0.39, 0, 2.31]]}, {"site": "Zn2", "mean": 2.45, "tensor": [[2.48, -0.06, -0.41], [-0.06, 2.48, 0.41], [0.15, -0.15, 2.38]]}, {"site": "Pt", "mean": 2.8, "tensor": [[2.9, 0, -0.92], [0, 2.61, 0], [-0.97, 0, 2.9]]}, {"site": "O1", "mean": -1.94, "tensor": [[-2.33, -0.45, 0.22], [-0.47, -1.93, 0.07], [0.05, -0.17, -1.55]]}, {"site": "O2", "mean": -1.84, "tensor": [[-1.59, 0.58, -0.07], [0.59, -1.69, -0.13], [0.14, 0, -2.25]]}]}, "structure": {"cell": {"a": 6.051, "c": 8.512}, "sites": [["Zn", "4a", 0, 0.2298, 0], ["Zn", "4c", 0.2529, 0.2529, 0.625], ["Pt", "4b", 0.5, 0.2449, 0], ["O", "8d", 0.0148, 0.2609, 0.2442], ["O", "8d", 0.2554, 0.4775, 0.013]], "relaxed_in": "r²SCAN", "starting_structure": "a guess, made by putting other elements into another crystal's structure, and relaxing or resizing it with learned potentials"}, "ground_state": {"method": "r²SCAN", "program": "dft", "energy_above_hull_meV_per_atom": 0, "magnetic_order": "none"}, "run_times": {"this_property": ["HSE06 single point (28 atoms, 18 k-points): 44 s on 16 vCPUs (Intel Xeon).", "HSE06 DFPT permittivity and Born charges with their ground state (28 atoms, 18 k-points, further k-points of its own for the field's response): 67 s on 16 vCPUs (AMD EPYC).", "Together these used 30 vCPU-minutes."]}}